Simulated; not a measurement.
{"material": "amorphous Si₅₁H₃₁N₁₈ at 1.991 g/cm³", "family": "covalent amorphous films", "design": {"base": "Si", "second": "N", "second_percent": 18, "third": "H", "third_percent": 31, "fourth": null, "fourth_percent": 0, "packing": 85}, "nominal_atomic_percent": {"H": 31.0, "N": 18.0, "Si": 51.0}, "method": "One cell of this glass, which learned potentials quenched from the melt and DFT then relaxed. One cell's values scatter about the glass's. Springs hindered gas molecules from forming while it was hot, and where there is Si they also hinder any O from bonding to C or H. The density is an input. So fast a quench leaves far more dangling bonds than a real film has, and the composition may really crystallise or unmix. VASP then calculated the cells in r²SCAN+rVV10 at one k-point, without spin. A cell counts as relaxed if no force is over 0.15 eV/Å. A learned potential proposes how the ions follow a strain or a field, and directions in which it slides are pinned. That can leave one cell's modulus a fifth too high. The moduli are Voigt's averages, an upper bound. Neighbours are counted within 0.4 Å of the sum of their covalent radii but not across four-membered rings, and their means are over the atoms other than hydrogen. The mean bond length averages each kind of bond's median, and leaves out bonds to hydrogen. The formation energy is from the elements' crystals and molecules, whose runs had their own cutoff and k-meshes, with no correction. The electrons' responses are plain r²SCAN's. The spectrum is of independent electrons on a finer mesh, with the empty bands raised by HSE06's shift. The index is at 633 nm, from ε∞ in a finite field, with that spectrum's dispersion. A defect's absorption can pull a cell's index below √ε∞.", "check_against_measurements": {"summary": "Against measurements on deposited films, at their measured densities, this method's mean error, and its root-mean-square error in a change, were: Young's modulus 15% high and 31% (9 cases, and 4 with no value); index 31% high and 76% (10 cases, and 7 with no value); dielectric constant κ 4% low and 23% (13 cases, and 1 with no value). Over amorphous materials of all sorts, they were 1% high and 2% for 50 bond lengths, and 1% high and 13% for 53 coordination numbers. The index did no better than predicting no change. No formation energy or thermal conductivity was compared.", "properties": {"Young's modulus": {"bar": "missed, with an error in a change of 31%, against a bar of 22% and 143% for predicting no change", "least_change_taken_as_resolved": "37%"}, "dielectric constant κ": {"bar": "missed, with an error in a change of 23%, against a bar of 15% and 40% for predicting no change", "least_change_taken_as_resolved": "27%"}, "mean bond length": {"bar": "missed, with an error in a change of 2.7% among films, against a bar of 2% and 22% for predicting no change", "least_change_taken_as_resolved": "4%"}, "mean coordination number": {"bar": "missed, with an error in a change of 13% (15% among films), against a bar of 10% and 69% for predicting no change", "least_change_taken_as_resolved": "17%"}}, "failed": {"refractive index": "an error in a change of 76%, against a bar of 3.5% and 18% for predicting no change"}}, "atoms_in_the_cell": {"H": 39, "N": 23, "Si": 65}, "density_g_per_cm3": 1.991, "youngs_modulus_gpa": 68.714, "mean_coordination": 3.716, "mean_bond_length_angstrom": 2.072, "formation_energy_ev_per_atom": -0.197, "pressure_gpa": 0.655, "bulk_modulus_gpa": 44.913, "shear_modulus_gpa": 27.596, "failures": [], "structure_from_the_learned_potential": {"cubic_cell_side_angstrom": 12.218, "positions_angstrom": {"H": [[6.173, 4.104, 9.744], [1.038, 3.401, 6.365], [1.37, 5.447, 6.56], [7.8, 2.502, 1.25], [10.192, 2.382, 2.264], [9.366, 7.305, 8.318], [3.6, 8.988, 1.315], [12.131, 10.386, 8.084], [2.539, 4.193, 9.129], [1.215, 2.062, 5.108], [12.025, 6.428, 0.329], [3.722, 2.56, 5.222], [1.608, 9.514, 10.333], [3.624, 1.896, 10.828], [2.133, 5.266, 2.065], [3.63, 5.603, 11.804], [5.93, 10.734, 2.418], [11.498, 1.992, 4.288], [2.133, 2.683, 1.944], [3.233, 10.083, 9.948], [0.301, 0.215, 6.986], [2.228, 4.258, 3.349], [4.313, 1.248, 8.351], [6.289, 1.963, 11.673], [5.003, 0.387, 3.879], [6.207, 4.14, 0.461], [10.848, 4.007, 11.279], [5.298, 3.19, 7.781], [1.157, 7.894, 11.972], [11.813, 3.606, 2.532], [2.181, 7.712, 3.037], [5.225, 2.462, 2.689], [0.118, 1.967, 7.974], [0.63, 1.627, 10.009], [6.144, 0.748, 6.953], [0.612, 4.541, 10.5], [8.753, 4.547, 1.756], [5.096, 5.101, 3.873], [4.436, 4.898, 6.418]], "N": [[4.734, 2.566, 5.284], [1.735, 5.062, 2.975], [8.397, 4.327, 8.341], [2.891, 8.793, 5.245], [2.258, 10.75, 7.048], [9.374, 3.472, 4.559], [9.155, 5.819, 5.985], [8.529, 1.923, 6.803], [4.965, 6.531, 9.695], [7.595, 6.245, 10.186], [6.618, 8.747, 9.0], [10.006, 2.318, 9.32], [5.133, 10.997, 8.4], [9.902, 1.512, 11.666], [10.715, 3.729, 6.956], [11.73, 5.153, 4.67], [6.965, 4.087, 5.945], [5.969, 8.984, 6.269], [6.72, 6.42, 7.475], [1.288, 8.106, 7.479], [8.263, 3.686, 11.139], [3.931, 8.568, 7.976], [7.213, 1.726, 4.278]], "Si": [[11.33, 9.48, 4.793], [8.572, 7.279, 5.161], [1.129, 4.68, 9.113], [9.823, 3.02, 10.924], [4.412, 10.963, 10.061], [7.115, 3.034, 0.059], [3.236, 0.473, 11.059], [5.826, 7.925, 0.487], [2.548, 7.254, 4.409], [3.089, 10.182, 2.043], [6.024, 7.954, 2.896], [10.335, 0.191, 0.434], [12.207, 4.944, 3.011], [7.753, 12.083, 9.42], [0.926, 11.457, 7.913], [9.425, 3.009, 7.888], [6.512, 7.018, 9.102], [6.098, 11.595, 1.192], [3.144, 11.755, 5.888], [11.281, 6.546, 1.608], [7.979, 2.825, 5.349], [9.044, 8.885, 11.552], [7.46, 9.881, 10.108], [7.575, 4.555, 9.844], [0.652, 6.218, 5.511], [11.999, 8.03, 6.595], [7.866, 11.09, 5.345], [0.093, 11.459, 4.013], [5.526, 1.771, 3.968], [11.33, 11.358, 10.766], [8.277, 7.519, 2.849], [3.763, 0.01, 1.095], [3.691, 10.091, 4.357], [7.838, 5.214, 6.974], [4.767, 0.17, 7.447], [2.113, 1.227, 2.252], [5.337, 3.729, 6.406], [9.787, 0.711, 10.037], [0.098, 3.345, 7.496], [11.283, 8.776, 2.491], [8.473, 0.505, 3.812], [9.33, 9.377, 5.974], [5.812, 10.068, 11.71], [6.35, 7.306, 5.982], [5.465, 9.381, 7.862], [2.606, 9.048, 6.93], [8.446, 11.709, 1.693], [5.984, 9.754, 4.657], [4.267, 6.88, 11.334], [1.09, 0.214, 10.104], [0.794, 10.28, 2.042], [7.816, 0.394, 7.204], [10.877, 9.168, 10.198], [4.826, 6.502, 4.312], [1.74, 0.794, 4.55], [10.18, 8.509, 8.023], [9.152, 9.435, 1.677], [0.763, 8.33, 10.616], [3.591, 7.424, 9.203], [10.149, 2.133, 3.727], [10.306, 4.6, 5.5], [9.026, 5.945, 1.328], [1.407, 7.0, 8.847], [12.201, 0.201, 1.86], [7.858, 6.927, 11.772]]}}, "structure_relaxed_by_dft": {"cubic_cell_side_angstrom": 12.218, "positions_angstrom": {"H": [[6.182, 4.1, 9.731], [1.036, 3.424, 6.286], [1.366, 5.437, 6.517], [7.899, 2.473, 1.224], [10.226, 2.372, 2.285], [9.405, 7.259, 8.321], [3.639, 8.988, 1.381], [12.215, 10.221, 8.272], [2.624, 4.12, 8.888], [1.083, 1.998, 5.134], [11.961, 6.444, 0.268], [3.703, 2.539, 5.275], [1.626, 9.496, 10.363], [3.625, 1.854, 10.842], [2.167, 5.447, 2.111], [3.827, 5.524, 11.938], [5.923, 10.676, 2.438], [11.458, 1.964, 4.356], [2.104, 2.678, 1.98], [3.222, 10.021, 9.967], [0.099, 0.049, 7.09], [2.258, 4.25, 3.238], [4.27, 1.271, 8.395], [6.339, 1.945, 11.678], [4.959, 0.424, 3.884], [6.281, 4.121, 0.506], [10.906, 4.072, 11.23], [5.341, 3.17, 7.793], [1.085, 7.847, 11.968], [11.811, 3.606, 2.493], [2.133, 7.744, 3.054], [5.213, 2.481, 2.673], [0.126, 1.934, 7.861], [0.614, 1.641, 9.998], [6.046, 0.733, 6.867], [0.848, 4.411, 10.463], [8.735, 4.552, 1.776], [5.048, 5.111, 3.89], [4.442, 4.933, 6.473]], "N": [[4.716, 2.619, 5.276], [1.738, 5.075, 2.952], [8.41, 4.363, 8.323], [2.893, 8.819, 5.264], [2.208, 10.733, 7.072], [9.367, 3.499, 4.546], [9.145, 5.848, 5.951], [8.541, 1.965, 6.79], [4.981, 6.562, 9.71], [7.61, 6.253, 10.189], [6.619, 8.768, 9.01], [10.035, 2.351, 9.284], [5.09, 11.015, 8.423], [9.962, 1.543, 11.62], [10.729, 3.775, 6.927], [11.729, 5.174, 4.621], [6.956, 4.118, 5.934], [5.946, 9.005, 6.284], [6.72, 6.451, 7.473], [1.302, 8.042, 7.457], [8.299, 3.684, 11.11], [3.92, 8.564, 8.013], [7.194, 1.739, 4.281]], "Si": [[11.315, 9.462, 4.785], [8.537, 7.301, 5.144], [1.219, 4.621, 9.035], [9.884, 3.059, 10.898], [4.38, 10.931, 10.077], [7.176, 3.02, 0.053], [3.212, 0.439, 11.08], [5.843, 7.953, 0.479], [2.533, 7.299, 4.422], [3.07, 10.168, 2.09], [5.997, 7.984, 2.903], [10.327, 0.217, 0.404], [12.218, 4.948, 2.961], [7.717, 12.157, 9.45], [0.885, 11.374, 7.988], [9.446, 3.051, 7.865], [6.515, 7.034, 9.111], [6.083, 11.569, 1.232], [3.105, 11.776, 5.953], [11.262, 6.545, 1.574], [7.968, 2.85, 5.339], [9.059, 8.894, 11.544], [7.482, 9.91, 10.105], [7.586, 4.56, 9.832], [0.65, 6.221, 5.479], [12.005, 8.029, 6.572], [7.874, 11.107, 5.37], [0.114, 11.391, 3.961], [5.501, 1.808, 3.969], [11.287, 11.354, 10.735], [8.247, 7.533, 2.838], [3.732, 12.217, 1.129], [3.689, 10.138, 4.396], [7.834, 5.245, 6.961], [4.75, 0.209, 7.479], [2.078, 1.225, 2.3], [5.332, 3.746, 6.43], [9.804, 0.745, 9.982], [0.109, 3.338, 7.432], [11.27, 8.767, 2.479], [8.452, 0.517, 3.825], [9.323, 9.381, 5.991], [5.831, 10.09, 11.703], [6.321, 7.327, 5.987], [5.446, 9.399, 7.884], [2.6, 9.037, 6.957], [8.447, 11.733, 1.707], [5.974, 9.802, 4.678], [4.278, 6.842, 11.373], [1.06, 0.221, 10.123], [0.784, 10.243, 1.935], [7.923, 0.406, 7.249], [10.888, 9.15, 10.187], [4.789, 6.517, 4.316], [1.678, 0.756, 4.588], [10.182, 8.492, 8.011], [9.14, 9.446, 1.669], [0.772, 8.298, 10.596], [3.584, 7.435, 9.27], [10.132, 2.139, 3.749], [10.308, 4.636, 5.466], [9.009, 5.945, 1.337], [1.428, 6.948, 8.842], [12.191, 0.17, 1.836], [7.866, 6.947, 11.776]]}}, "run_times": ["melt and quenches on learned NEPs in LAMMPS, and an anneal on PET-MAD-S 1.6, 6 runs (126 to 131 atoms): 3,219 to 3,418 s each on 4 vCPUs (Intel Xeon).", "r²SCAN+rVV10 relaxation in VASP, 6 runs (126 to 131 atoms): 584 to 1,334 s each on 16 vCPUs (AMD EPYC, Intel Xeon).", "r²SCAN response to a field in VASP, 4 runs (126 to 131 atoms): 783 to 2,327 s each on 16 vCPUs (AMD EPYC, Intel Xeon).", "r²SCAN+rVV10 force constants in VASP, 4 runs (126 to 131 atoms): 811 to 1,405 s each on 16 vCPUs (AMD EPYC, Intel Xeon).", "r²SCAN+rVV10 elastic constants in VASP, 6 runs (126 to 131 atoms): 827 to 1,881 s each on 16 vCPUs (AMD EPYC, Intel Xeon).", "HSE06 levels in VASP, 4 runs (126 to 131 atoms): 114 to 197 s each on 16 vCPUs (AMD EPYC).", "r²SCAN optical spectrum in VASP, 4 runs (126 to 131 atoms): 450 to 728 s each on 16 vCPUs (AMD EPYC, Intel Xeon).", "r²SCAN response to a field in VASP (again, by damped steps, as the Born charges had missed their sum rule) (126 atoms): 7,366 s on 16 vCPUs (AMD EPYC)."]}